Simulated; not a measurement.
{"series": "on several surfaces: Al(acac)₃ binds at X–H and loses acac as Hacac", "what_changes": "the surface", "about": "These values are gathered from the members' own records, and the series may have further members that aren't given here. A pair of members is compared in the methods that have both. The methods disagree on it if two put it in opposite orders, each by more than any stated margin, and it's otherwise too close to tell if one is within that margin. Signs are counted likewise. A percentage is null where the mean size is within the margin. Agreement between methods doesn't show that they're right.", "quantities": [{"quantity": "the barrier from the lowest earlier minimum on the surface to the saddle, in eV", "methods_and_checks": [{"for": ["Si(100)-(2×1), with one H on each dimer atom"], "about": "Plane-wave PAW DFT on slabs in VASP 6.6.1, with no zero-point terms. A learned potential proposed the structures, r²SCAN+rVV10 converged them, and any other method is a single point on those. This sort of step hasn't been checked against measurements. Where 17 of our saddles' energies from the gas were set against experiments, mostly for small molecules on silicon and metals, r²SCAN+rVV10 was off by 0.38 eV on average (70% of their mean size), and too low in 16. On the same structures the error was 0.30 eV (55%) in rev-vdW-DF2, 0.28 eV (51%) in RPBE. These checks, and any counts of repeated searches, are from calculations in our DFT code, another code. On our DFT code's structures for 81 cases, VASP's barriers and energies differed from that code's by a mean 0.016 eV in r²SCAN+rVV10 (1.4% of their mean size), by 0.009 eV or less in HSE06-D3(BJ) and RPBE (under 1%), and by 0.031 eV in rev-vdW-DF2 (3%). In the 38 quickest of 64 cases that were repeated whole, r²SCAN+rVV10's values differed by a median 0.013 eV (1%). But three of those searches ended with another path or site, and had values up to fourfold, or 1.5 eV, apart. RPBE has no dispersion term, so can put a state that dispersion binds, as it does a large adsorbed molecule, far too high. The methods' agreement is therefore also counted without it. A value “on a cluster” is a hybrid's on the slab, corrected to the named method on a cluster that is cut from it, and so isn't independent of that hybrid's."}, {"for": ["hydroxylated α-Al₂O₃(0001), with 15.3 bridging OH per nm²"], "about": "Plane-wave PAW DFT on slabs in VASP 6.6.1, with no zero-point terms. A learned potential proposed the structures, r²SCAN+rVV10 converged them, and any other method is a single point on those. This sort of step missed our check against measurements. Against 4 measured apparent activation energies, of silanes with silica's OH and of water with Al–CH₃, with zero-point terms added, r²SCAN+rVV10 was off by 0.27 eV on average (31% of their mean size), and too low in 2. On the same structures the error was 0.26 eV (30%) in HSE06-D3(BJ), 0.28 eV (33%) in rev-vdW-DF2, 0.48 eV (56%) in RPBE. Of 5 differences over 0.3 eV between those cases, r²SCAN+rVV10 had the right sign in 3, and was off by 0.45 eV (55%) on average. One reference was measured in supercritical CO₂, and one is our slope through two measured rates. No barrier of a metal precursor, or on a nitride, was checked. As a rough test of energies, one molecule's ligand exchanges in r²SCAN+rVV10 released this share of a whole cycle's measured heat, which includes the film's condensation: 72% for Al₂O₃. These checks, and any counts of repeated searches, are from calculations in our DFT code, another code. On our DFT code's structures for 81 cases, VASP's barriers and energies differed from that code's by a mean 0.016 eV in r²SCAN+rVV10 (1.4% of their mean size), by 0.009 eV or less in HSE06-D3(BJ) and RPBE (under 1%), and by 0.031 eV in rev-vdW-DF2 (3%). In the 38 quickest of 64 cases that were repeated whole, r²SCAN+rVV10's values differed by a median 0.013 eV (1%). But three of those searches ended with another path or site, and had values up to fourfold, or 1.5 eV, apart. RPBE has no dispersion term, so can put a state that dispersion binds, as it does a large adsorbed molecule, far too high. The methods' agreement is therefore also counted without it."}, {"for": ["α-cristobalite SiO₂(101) with 4.9 single silanols per nm²"], "about": "Plane-wave PAW DFT on slabs in VASP 6.6.1, with no zero-point terms. A learned potential proposed the structures, r²SCAN+rVV10 converged them, and any other method is a single point on those. This sort of step missed our check against measurements. Against 4 measured apparent activation energies, of silanes with silica's OH and of water with Al–CH₃, with zero-point terms added, r²SCAN+rVV10 was off by 0.27 eV on average (31% of their mean size), and too low in 2. On the same structures the error was 0.26 eV (30%) in HSE06-D3(BJ), 0.28 eV (33%) in rev-vdW-DF2, 0.48 eV (56%) in RPBE. Of 5 differences over 0.3 eV between those cases, r²SCAN+rVV10 had the right sign in 3, and was off by 0.45 eV (55%) on average. One reference was measured in supercritical CO₂, and one is our slope through two measured rates. No barrier of a metal precursor, or on a nitride, was checked. As a rough test of energies, one molecule's ligand exchanges in r²SCAN+rVV10 released this share of a whole cycle's measured heat, which includes the film's condensation: 72% for Al₂O₃. These checks, and any counts of repeated searches, are from calculations in our DFT code, another code. On our DFT code's structures for 81 cases, VASP's barriers and energies differed from that code's by a mean 0.016 eV in r²SCAN+rVV10 (1.4% of their mean size), by 0.009 eV or less in HSE06-D3(BJ) and RPBE (under 1%), and by 0.031 eV in rev-vdW-DF2 (3%). In the 38 quickest of 64 cases that were repeated whole, r²SCAN+rVV10's values differed by a median 0.013 eV (1%). But three of those searches ended with another path or site, and had values up to fourfold, or 1.5 eV, apart. RPBE has no dispersion term, so can put a state that dispersion binds, as it does a large adsorbed molecule, far too high. The methods' agreement is therefore also counted without it. A value “on a cluster” is a hybrid's on the slab, corrected to the named method on a cluster that is cut from it, and so isn't independent of that hybrid's."}], "members": [{"member": "Si(100)-(2×1), with one H on each dimer atom", "note": "Its own record lists a doubt.", "r²SCAN+rVV10": 2.44, "HSE06-D3(BJ)": 2.18, "rev-vdW-DF2": 2.26, "RPBE": 2.66, "ωB97M-V on a cluster": 2.36}, {"member": "hydroxylated α-Al₂O₃(0001), with 15.3 bridging OH per nm²", "note": "Its own record lists a doubt. Its path starts with a bond already parted, so its barrier may be only a later part's.", "r²SCAN+rVV10": 0.95, "HSE06-D3(BJ)": 1.06, "rev-vdW-DF2": 0.96, "RPBE": 1.29}, {"member": "α-cristobalite SiO₂(101) with 4.9 single silanols per nm²", "note": "No saddle was found, and the barrier is unknown."}], "agreement": {"margin": 0.03, "all methods but RPBE and ωB97M-V on a cluster": {"on_each_member's_sign": {"agree": 2, "disagree": 0}, "on_each_pair's_order": {"agree": 1, "disagree": 0}}, "all methods": {"on_each_member's_sign": {"agree": 2, "disagree": 0}, "on_each_pair's_order": {"agree": 1, "disagree": 0}}, "HSE06-D3(BJ) against r²SCAN+rVV10": {"on_each_member's_sign": {"agree": 2, "disagree": 0}, "on_each_pair's_order": {"agree": 1, "disagree": 0}, "mean_difference": -0.075, "mean_absolute_difference_as_percent_of_the_mean_size": 10.9, "mean_absolute_difference_in_changes_between_members_as_percent_of_their_mean_size": 24.8}, "rev-vdW-DF2 against r²SCAN+rVV10": {"on_each_member's_sign": {"agree": 2, "disagree": 0}, "on_each_pair's_order": {"agree": 1, "disagree": 0}, "mean_difference": -0.085, "mean_absolute_difference_as_percent_of_the_mean_size": 5.6, "mean_absolute_difference_in_changes_between_members_as_percent_of_their_mean_size": 12.8}, "RPBE against r²SCAN+rVV10": {"on_each_member's_sign": {"agree": 2, "disagree": 0}, "on_each_pair's_order": {"agree": 1, "disagree": 0}, "mean_difference": 0.28, "mean_absolute_difference_as_percent_of_the_mean_size": 16.5, "mean_absolute_difference_in_changes_between_members_as_percent_of_their_mean_size": 8.1}}}, {"quantity": "the largest rise on the whole way from the reactants to the products, any desorption included, in eV", "methods_and_checks": [{"for": ["Si(100)-(2×1), with one H on each dimer atom"], "about": "Plane-wave PAW DFT on slabs in VASP 6.6.1, with no zero-point terms. A learned potential proposed the structures, r²SCAN+rVV10 converged them, and any other method is a single point on those. This sort of step hasn't been checked against measurements. Where 17 of our saddles' energies from the gas were set against experiments, mostly for small molecules on silicon and metals, r²SCAN+rVV10 was off by 0.38 eV on average (70% of their mean size), and too low in 16. On the same structures the error was 0.30 eV (55%) in rev-vdW-DF2, 0.28 eV (51%) in RPBE. These checks, and any counts of repeated searches, are from calculations in our DFT code, another code. On our DFT code's structures for 81 cases, VASP's barriers and energies differed from that code's by a mean 0.016 eV in r²SCAN+rVV10 (1.4% of their mean size), by 0.009 eV or less in HSE06-D3(BJ) and RPBE (under 1%), and by 0.031 eV in rev-vdW-DF2 (3%). In the 38 quickest of 64 cases that were repeated whole, r²SCAN+rVV10's values differed by a median 0.013 eV (1%). But three of those searches ended with another path or site, and had values up to fourfold, or 1.5 eV, apart. RPBE has no dispersion term, so can put a state that dispersion binds, as it does a large adsorbed molecule, far too high. The methods' agreement is therefore also counted without it. A value “on a cluster” is a hybrid's on the slab, corrected to the named method on a cluster that is cut from it, and so isn't independent of that hybrid's."}, {"for": ["hydroxylated α-Al₂O₃(0001), with 15.3 bridging OH per nm²"], "about": "Plane-wave PAW DFT on slabs in VASP 6.6.1, with no zero-point terms. A learned potential proposed the structures, r²SCAN+rVV10 converged them, and any other method is a single point on those. This sort of step missed our check against measurements. Against 4 measured apparent activation energies, of silanes with silica's OH and of water with Al–CH₃, with zero-point terms added, r²SCAN+rVV10 was off by 0.27 eV on average (31% of their mean size), and too low in 2. On the same structures the error was 0.26 eV (30%) in HSE06-D3(BJ), 0.28 eV (33%) in rev-vdW-DF2, 0.48 eV (56%) in RPBE. Of 5 differences over 0.3 eV between those cases, r²SCAN+rVV10 had the right sign in 3, and was off by 0.45 eV (55%) on average. One reference was measured in supercritical CO₂, and one is our slope through two measured rates. No barrier of a metal precursor, or on a nitride, was checked. As a rough test of energies, one molecule's ligand exchanges in r²SCAN+rVV10 released this share of a whole cycle's measured heat, which includes the film's condensation: 72% for Al₂O₃. These checks, and any counts of repeated searches, are from calculations in our DFT code, another code. On our DFT code's structures for 81 cases, VASP's barriers and energies differed from that code's by a mean 0.016 eV in r²SCAN+rVV10 (1.4% of their mean size), by 0.009 eV or less in HSE06-D3(BJ) and RPBE (under 1%), and by 0.031 eV in rev-vdW-DF2 (3%). In the 38 quickest of 64 cases that were repeated whole, r²SCAN+rVV10's values differed by a median 0.013 eV (1%). But three of those searches ended with another path or site, and had values up to fourfold, or 1.5 eV, apart. RPBE has no dispersion term, so can put a state that dispersion binds, as it does a large adsorbed molecule, far too high. The methods' agreement is therefore also counted without it."}, {"for": ["α-cristobalite SiO₂(101) with 4.9 single silanols per nm²"], "about": "Plane-wave PAW DFT on slabs in VASP 6.6.1, with no zero-point terms. A learned potential proposed the structures, r²SCAN+rVV10 converged them, and any other method is a single point on those. This sort of step missed our check against measurements. Against 4 measured apparent activation energies, of silanes with silica's OH and of water with Al–CH₃, with zero-point terms added, r²SCAN+rVV10 was off by 0.27 eV on average (31% of their mean size), and too low in 2. On the same structures the error was 0.26 eV (30%) in HSE06-D3(BJ), 0.28 eV (33%) in rev-vdW-DF2, 0.48 eV (56%) in RPBE. Of 5 differences over 0.3 eV between those cases, r²SCAN+rVV10 had the right sign in 3, and was off by 0.45 eV (55%) on average. One reference was measured in supercritical CO₂, and one is our slope through two measured rates. No barrier of a metal precursor, or on a nitride, was checked. As a rough test of energies, one molecule's ligand exchanges in r²SCAN+rVV10 released this share of a whole cycle's measured heat, which includes the film's condensation: 72% for Al₂O₃. These checks, and any counts of repeated searches, are from calculations in our DFT code, another code. On our DFT code's structures for 81 cases, VASP's barriers and energies differed from that code's by a mean 0.016 eV in r²SCAN+rVV10 (1.4% of their mean size), by 0.009 eV or less in HSE06-D3(BJ) and RPBE (under 1%), and by 0.031 eV in rev-vdW-DF2 (3%). In the 38 quickest of 64 cases that were repeated whole, r²SCAN+rVV10's values differed by a median 0.013 eV (1%). But three of those searches ended with another path or site, and had values up to fourfold, or 1.5 eV, apart. RPBE has no dispersion term, so can put a state that dispersion binds, as it does a large adsorbed molecule, far too high. The methods' agreement is therefore also counted without it. A value “on a cluster” is a hybrid's on the slab, corrected to the named method on a cluster that is cut from it, and so isn't independent of that hybrid's."}], "members": [{"member": "Si(100)-(2×1), with one H on each dimer atom", "note": "Its own record lists a doubt.", "r²SCAN+rVV10": 2.44, "HSE06-D3(BJ)": 2.18, "rev-vdW-DF2": 2.26, "RPBE": 3.3, "ωB97M-V on a cluster": 2.36}, {"member": "hydroxylated α-Al₂O₃(0001), with 15.3 bridging OH per nm²", "note": "Its own record lists a doubt. Its path starts with a bond already parted, so its barrier may be only a later part's.", "r²SCAN+rVV10": 1.51, "HSE06-D3(BJ)": 1.4, "rev-vdW-DF2": 1.39, "RPBE": 2.87}, {"member": "α-cristobalite SiO₂(101) with 4.9 single silanols per nm²", "note": "No saddle was found, and the barrier is unknown."}], "agreement": {"margin": 0.03, "all methods but RPBE and ωB97M-V on a cluster": {"on_each_member's_sign": {"agree": 2, "disagree": 0}, "on_each_pair's_order": {"agree": 1, "disagree": 0}}, "all methods": {"on_each_member's_sign": {"agree": 2, "disagree": 0}, "on_each_pair's_order": {"agree": 1, "disagree": 0}}, "HSE06-D3(BJ) against r²SCAN+rVV10": {"on_each_member's_sign": {"agree": 2, "disagree": 0}, "on_each_pair's_order": {"agree": 1, "disagree": 0}, "mean_difference": -0.185, "mean_absolute_difference_as_percent_of_the_mean_size": 9.4, "mean_absolute_difference_in_changes_between_members_as_percent_of_their_mean_size": 16.1}, "rev-vdW-DF2 against r²SCAN+rVV10": {"on_each_member's_sign": {"agree": 2, "disagree": 0}, "on_each_pair's_order": {"agree": 1, "disagree": 0}, "mean_difference": -0.15, "mean_absolute_difference_as_percent_of_the_mean_size": 7.6, "mean_absolute_difference_in_changes_between_members_as_percent_of_their_mean_size": 6.5}, "RPBE against r²SCAN+rVV10": {"on_each_member's_sign": {"agree": 2, "disagree": 0}, "on_each_pair's_order": {"agree": 1, "disagree": 0}, "mean_difference": 1.11, "mean_absolute_difference_as_percent_of_the_mean_size": 56.2, "mean_absolute_difference_in_changes_between_members_as_percent_of_their_mean_size": 53.8}}}, {"quantity": "the saddle's energy from the gas, in eV", "methods_and_checks": [{"for": ["Si(100)-(2×1), with one H on each dimer atom"], "about": "Plane-wave PAW DFT on slabs in VASP 6.6.1, with no zero-point terms. A learned potential proposed the structures, r²SCAN+rVV10 converged them, and any other method is a single point on those. This sort of step hasn't been checked against measurements. Where 17 of our saddles' energies from the gas were set against experiments, mostly for small molecules on silicon and metals, r²SCAN+rVV10 was off by 0.38 eV on average (70% of their mean size), and too low in 16. On the same structures the error was 0.30 eV (55%) in rev-vdW-DF2, 0.28 eV (51%) in RPBE. These checks, and any counts of repeated searches, are from calculations in our DFT code, another code. On our DFT code's structures for 81 cases, VASP's barriers and energies differed from that code's by a mean 0.016 eV in r²SCAN+rVV10 (1.4% of their mean size), by 0.009 eV or less in HSE06-D3(BJ) and RPBE (under 1%), and by 0.031 eV in rev-vdW-DF2 (3%). In the 38 quickest of 64 cases that were repeated whole, r²SCAN+rVV10's values differed by a median 0.013 eV (1%). But three of those searches ended with another path or site, and had values up to fourfold, or 1.5 eV, apart. RPBE has no dispersion term, so can put a state that dispersion binds, as it does a large adsorbed molecule, far too high. The methods' agreement is therefore also counted without it. A value “on a cluster” is a hybrid's on the slab, corrected to the named method on a cluster that is cut from it, and so isn't independent of that hybrid's."}, {"for": ["hydroxylated α-Al₂O₃(0001), with 15.3 bridging OH per nm²"], "about": "Plane-wave PAW DFT on slabs in VASP 6.6.1, with no zero-point terms. A learned potential proposed the structures, r²SCAN+rVV10 converged them, and any other method is a single point on those. This sort of step missed our check against measurements. Against 4 measured apparent activation energies, of silanes with silica's OH and of water with Al–CH₃, with zero-point terms added, r²SCAN+rVV10 was off by 0.27 eV on average (31% of their mean size), and too low in 2. On the same structures the error was 0.26 eV (30%) in HSE06-D3(BJ), 0.28 eV (33%) in rev-vdW-DF2, 0.48 eV (56%) in RPBE. Of 5 differences over 0.3 eV between those cases, r²SCAN+rVV10 had the right sign in 3, and was off by 0.45 eV (55%) on average. One reference was measured in supercritical CO₂, and one is our slope through two measured rates. No barrier of a metal precursor, or on a nitride, was checked. As a rough test of energies, one molecule's ligand exchanges in r²SCAN+rVV10 released this share of a whole cycle's measured heat, which includes the film's condensation: 72% for Al₂O₃. These checks, and any counts of repeated searches, are from calculations in our DFT code, another code. On our DFT code's structures for 81 cases, VASP's barriers and energies differed from that code's by a mean 0.016 eV in r²SCAN+rVV10 (1.4% of their mean size), by 0.009 eV or less in HSE06-D3(BJ) and RPBE (under 1%), and by 0.031 eV in rev-vdW-DF2 (3%). In the 38 quickest of 64 cases that were repeated whole, r²SCAN+rVV10's values differed by a median 0.013 eV (1%). But three of those searches ended with another path or site, and had values up to fourfold, or 1.5 eV, apart. RPBE has no dispersion term, so can put a state that dispersion binds, as it does a large adsorbed molecule, far too high. The methods' agreement is therefore also counted without it."}, {"for": ["α-cristobalite SiO₂(101) with 4.9 single silanols per nm²"], "about": "Plane-wave PAW DFT on slabs in VASP 6.6.1, with no zero-point terms. A learned potential proposed the structures, r²SCAN+rVV10 converged them, and any other method is a single point on those. This sort of step missed our check against measurements. Against 4 measured apparent activation energies, of silanes with silica's OH and of water with Al–CH₃, with zero-point terms added, r²SCAN+rVV10 was off by 0.27 eV on average (31% of their mean size), and too low in 2. On the same structures the error was 0.26 eV (30%) in HSE06-D3(BJ), 0.28 eV (33%) in rev-vdW-DF2, 0.48 eV (56%) in RPBE. Of 5 differences over 0.3 eV between those cases, r²SCAN+rVV10 had the right sign in 3, and was off by 0.45 eV (55%) on average. One reference was measured in supercritical CO₂, and one is our slope through two measured rates. No barrier of a metal precursor, or on a nitride, was checked. As a rough test of energies, one molecule's ligand exchanges in r²SCAN+rVV10 released this share of a whole cycle's measured heat, which includes the film's condensation: 72% for Al₂O₃. These checks, and any counts of repeated searches, are from calculations in our DFT code, another code. On our DFT code's structures for 81 cases, VASP's barriers and energies differed from that code's by a mean 0.016 eV in r²SCAN+rVV10 (1.4% of their mean size), by 0.009 eV or less in HSE06-D3(BJ) and RPBE (under 1%), and by 0.031 eV in rev-vdW-DF2 (3%). In the 38 quickest of 64 cases that were repeated whole, r²SCAN+rVV10's values differed by a median 0.013 eV (1%). But three of those searches ended with another path or site, and had values up to fourfold, or 1.5 eV, apart. RPBE has no dispersion term, so can put a state that dispersion binds, as it does a large adsorbed molecule, far too high. The methods' agreement is therefore also counted without it. A value “on a cluster” is a hybrid's on the slab, corrected to the named method on a cluster that is cut from it, and so isn't independent of that hybrid's."}], "members": [{"member": "Si(100)-(2×1), with one H on each dimer atom", "note": "Its own record lists a doubt.", "r²SCAN+rVV10": 1.76, "HSE06-D3(BJ)": 1.34, "rev-vdW-DF2": 1.57, "RPBE": 3.3, "ωB97M-V on a cluster": 1.53}, {"member": "hydroxylated α-Al₂O₃(0001), with 15.3 bridging OH per nm²", "note": "Its own record lists a doubt. Its path starts with a bond already parted, so its barrier may be only a later part's.", "r²SCAN+rVV10": -0.53, "HSE06-D3(BJ)": -0.55, "rev-vdW-DF2": -0.37, "RPBE": 2.87}, {"member": "α-cristobalite SiO₂(101) with 4.9 single silanols per nm²", "note": "No saddle was found, and the barrier is unknown."}], "agreement": {"margin": 0.03, "all methods but RPBE and ωB97M-V on a cluster": {"on_each_member's_sign": {"agree": 2, "disagree": 0}, "on_each_pair's_order": {"agree": 1, "disagree": 0}}, "all methods": {"on_each_member's_sign": {"agree": 1, "disagree": 1}, "on_each_pair's_order": {"agree": 1, "disagree": 0}}, "HSE06-D3(BJ) against r²SCAN+rVV10": {"on_each_member's_sign": {"agree": 2, "disagree": 0}, "on_each_pair's_order": {"agree": 1, "disagree": 0}, "mean_difference": -0.22, "mean_absolute_difference_as_percent_of_the_mean_size": 19.2, "mean_absolute_difference_in_changes_between_members_as_percent_of_their_mean_size": 17.5}, "rev-vdW-DF2 against r²SCAN+rVV10": {"on_each_member's_sign": {"agree": 2, "disagree": 0}, "on_each_pair's_order": {"agree": 1, "disagree": 0}, "mean_difference": -0.015, "mean_absolute_difference_as_percent_of_the_mean_size": 15.3, "mean_absolute_difference_in_changes_between_members_as_percent_of_their_mean_size": 15.3}, "RPBE against r²SCAN+rVV10": {"on_each_member's_sign": {"agree": 1, "disagree": 1}, "on_each_pair's_order": {"agree": 1, "disagree": 0}, "mean_difference": 2.47, "mean_absolute_difference_as_percent_of_the_mean_size": 215.7, "mean_absolute_difference_in_changes_between_members_as_percent_of_their_mean_size": 81.2}}}, {"quantity": "the adsorption energy, in eV", "methods_and_checks": [{"for": ["Si(100)-(2×1), with one H on each dimer atom"], "about": "Plane-wave PAW DFT on slabs in VASP 6.6.1, with no zero-point terms. A learned potential proposed the structures, r²SCAN+rVV10 converged them, and any other method is a single point on those. This sort of step hasn't been checked against measurements. Where 17 of our saddles' energies from the gas were set against experiments, mostly for small molecules on silicon and metals, r²SCAN+rVV10 was off by 0.38 eV on average (70% of their mean size), and too low in 16. On the same structures the error was 0.30 eV (55%) in rev-vdW-DF2, 0.28 eV (51%) in RPBE. These checks, and any counts of repeated searches, are from calculations in our DFT code, another code. On our DFT code's structures for 81 cases, VASP's barriers and energies differed from that code's by a mean 0.016 eV in r²SCAN+rVV10 (1.4% of their mean size), by 0.009 eV or less in HSE06-D3(BJ) and RPBE (under 1%), and by 0.031 eV in rev-vdW-DF2 (3%). In the 38 quickest of 64 cases that were repeated whole, r²SCAN+rVV10's values differed by a median 0.013 eV (1%). But three of those searches ended with another path or site, and had values up to fourfold, or 1.5 eV, apart. RPBE has no dispersion term, so can put a state that dispersion binds, as it does a large adsorbed molecule, far too high. The methods' agreement is therefore also counted without it. A value “on a cluster” is a hybrid's on the slab, corrected to the named method on a cluster that is cut from it, and so isn't independent of that hybrid's."}, {"for": ["hydroxylated α-Al₂O₃(0001), with 15.3 bridging OH per nm²"], "about": "Plane-wave PAW DFT on slabs in VASP 6.6.1, with no zero-point terms. A learned potential proposed the structures, r²SCAN+rVV10 converged them, and any other method is a single point on those. This sort of step missed our check against measurements. Against 4 measured apparent activation energies, of silanes with silica's OH and of water with Al–CH₃, with zero-point terms added, r²SCAN+rVV10 was off by 0.27 eV on average (31% of their mean size), and too low in 2. On the same structures the error was 0.26 eV (30%) in HSE06-D3(BJ), 0.28 eV (33%) in rev-vdW-DF2, 0.48 eV (56%) in RPBE. Of 5 differences over 0.3 eV between those cases, r²SCAN+rVV10 had the right sign in 3, and was off by 0.45 eV (55%) on average. One reference was measured in supercritical CO₂, and one is our slope through two measured rates. No barrier of a metal precursor, or on a nitride, was checked. As a rough test of energies, one molecule's ligand exchanges in r²SCAN+rVV10 released this share of a whole cycle's measured heat, which includes the film's condensation: 72% for Al₂O₃. These checks, and any counts of repeated searches, are from calculations in our DFT code, another code. On our DFT code's structures for 81 cases, VASP's barriers and energies differed from that code's by a mean 0.016 eV in r²SCAN+rVV10 (1.4% of their mean size), by 0.009 eV or less in HSE06-D3(BJ) and RPBE (under 1%), and by 0.031 eV in rev-vdW-DF2 (3%). In the 38 quickest of 64 cases that were repeated whole, r²SCAN+rVV10's values differed by a median 0.013 eV (1%). But three of those searches ended with another path or site, and had values up to fourfold, or 1.5 eV, apart. RPBE has no dispersion term, so can put a state that dispersion binds, as it does a large adsorbed molecule, far too high. The methods' agreement is therefore also counted without it."}, {"for": ["α-cristobalite SiO₂(101) with 4.9 single silanols per nm²"], "about": "Plane-wave PAW DFT on slabs in VASP 6.6.1, with no zero-point terms. A learned potential proposed the structures, r²SCAN+rVV10 converged them, and any other method is a single point on those. This sort of step missed our check against measurements. Against 4 measured apparent activation energies, of silanes with silica's OH and of water with Al–CH₃, with zero-point terms added, r²SCAN+rVV10 was off by 0.27 eV on average (31% of their mean size), and too low in 2. On the same structures the error was 0.26 eV (30%) in HSE06-D3(BJ), 0.28 eV (33%) in rev-vdW-DF2, 0.48 eV (56%) in RPBE. Of 5 differences over 0.3 eV between those cases, r²SCAN+rVV10 had the right sign in 3, and was off by 0.45 eV (55%) on average. One reference was measured in supercritical CO₂, and one is our slope through two measured rates. No barrier of a metal precursor, or on a nitride, was checked. As a rough test of energies, one molecule's ligand exchanges in r²SCAN+rVV10 released this share of a whole cycle's measured heat, which includes the film's condensation: 72% for Al₂O₃. These checks, and any counts of repeated searches, are from calculations in our DFT code, another code. On our DFT code's structures for 81 cases, VASP's barriers and energies differed from that code's by a mean 0.016 eV in r²SCAN+rVV10 (1.4% of their mean size), by 0.009 eV or less in HSE06-D3(BJ) and RPBE (under 1%), and by 0.031 eV in rev-vdW-DF2 (3%). In the 38 quickest of 64 cases that were repeated whole, r²SCAN+rVV10's values differed by a median 0.013 eV (1%). But three of those searches ended with another path or site, and had values up to fourfold, or 1.5 eV, apart. RPBE has no dispersion term, so can put a state that dispersion binds, as it does a large adsorbed molecule, far too high. The methods' agreement is therefore also counted without it. A value “on a cluster” is a hybrid's on the slab, corrected to the named method on a cluster that is cut from it, and so isn't independent of that hybrid's."}], "members": [{"member": "Si(100)-(2×1), with one H on each dimer atom", "note": "Its own record lists a doubt.", "r²SCAN+rVV10": -0.68, "HSE06-D3(BJ)": -0.85, "rev-vdW-DF2": -0.69, "RPBE": 0.63, "ωB97M-V on a cluster": -0.83}, {"member": "hydroxylated α-Al₂O₃(0001), with 15.3 bridging OH per nm²", "note": "Its own record lists a doubt. In its adsorbed state a bond of the surface's own has already changed. Its path starts with a bond already parted, so its barrier may be only a later part's.", "r²SCAN+rVV10": -1.48, "HSE06-D3(BJ)": -1.61, "rev-vdW-DF2": -1.33, "RPBE": 1.58}, {"member": "α-cristobalite SiO₂(101) with 4.9 single silanols per nm²", "note": "Its own record lists a doubt. Its path starts with a bond already parted, so its barrier may be only a later part's.", "r²SCAN+rVV10": -1.52, "HSE06-D3(BJ)": -1.53, "rev-vdW-DF2": -1.35, "RPBE": 0.23, "ωB97M-V on a cluster": -1.53}], "agreement": {"margin": 0.03, "all methods but RPBE and ωB97M-V on a cluster": {"on_each_member's_sign": {"agree": 3, "disagree": 0}, "on_each_pair's_order": {"agree": 2, "disagree": 1}}, "all methods": {"on_each_member's_sign": {"agree": 0, "disagree": 3}, "on_each_pair's_order": {"agree": 1, "disagree": 2}}, "HSE06-D3(BJ) against r²SCAN+rVV10": {"on_each_member's_sign": {"agree": 3, "disagree": 0}, "on_each_pair's_order": {"agree": 2, "disagree": 1}, "mean_difference": -0.103, "mean_absolute_difference_as_percent_of_the_mean_size": 8.4, "mean_absolute_difference_in_changes_between_members_as_percent_of_their_mean_size": 19.0}, "rev-vdW-DF2 against r²SCAN+rVV10": {"on_each_member's_sign": {"agree": 3, "disagree": 0}, "on_each_pair's_order": {"agree": 2, "disagree": 0, "too_close_to_tell": 1}, "mean_difference": 0.103, "mean_absolute_difference_as_percent_of_the_mean_size": 9.0, "mean_absolute_difference_in_changes_between_members_as_percent_of_their_mean_size": 21.4}, "RPBE against r²SCAN+rVV10": {"on_each_member's_sign": {"agree": 0, "disagree": 3}, "on_each_pair's_order": {"agree": 2, "disagree": 1}, "mean_difference": 2.04, "mean_absolute_difference_as_percent_of_the_mean_size": 166.3, "mean_absolute_difference_in_changes_between_members_as_percent_of_their_mean_size": 208.3}, "ωB97M-V on a cluster against r²SCAN+rVV10": {"on_each_member's_sign": {"agree": 2, "disagree": 0}, "on_each_pair's_order": {"agree": 1, "disagree": 0}, "mean_difference": -0.08, "mean_absolute_difference_as_percent_of_the_mean_size": 7.3, "mean_absolute_difference_in_changes_between_members_as_percent_of_their_mean_size": 16.7}}}, {"quantity": "the reaction energy, in eV", "methods_and_checks": [{"for": ["Si(100)-(2×1), with one H on each dimer atom"], "about": "Plane-wave PAW DFT on slabs in VASP 6.6.1, with no zero-point terms. A learned potential proposed the structures, r²SCAN+rVV10 converged them, and any other method is a single point on those. This sort of step hasn't been checked against measurements. Where 17 of our saddles' energies from the gas were set against experiments, mostly for small molecules on silicon and metals, r²SCAN+rVV10 was off by 0.38 eV on average (70% of their mean size), and too low in 16. On the same structures the error was 0.30 eV (55%) in rev-vdW-DF2, 0.28 eV (51%) in RPBE. These checks, and any counts of repeated searches, are from calculations in our DFT code, another code. On our DFT code's structures for 81 cases, VASP's barriers and energies differed from that code's by a mean 0.016 eV in r²SCAN+rVV10 (1.4% of their mean size), by 0.009 eV or less in HSE06-D3(BJ) and RPBE (under 1%), and by 0.031 eV in rev-vdW-DF2 (3%). In the 38 quickest of 64 cases that were repeated whole, r²SCAN+rVV10's values differed by a median 0.013 eV (1%). But three of those searches ended with another path or site, and had values up to fourfold, or 1.5 eV, apart. RPBE has no dispersion term, so can put a state that dispersion binds, as it does a large adsorbed molecule, far too high. The methods' agreement is therefore also counted without it. A value “on a cluster” is a hybrid's on the slab, corrected to the named method on a cluster that is cut from it, and so isn't independent of that hybrid's."}, {"for": ["hydroxylated α-Al₂O₃(0001), with 15.3 bridging OH per nm²"], "about": "Plane-wave PAW DFT on slabs in VASP 6.6.1, with no zero-point terms. A learned potential proposed the structures, r²SCAN+rVV10 converged them, and any other method is a single point on those. This sort of step missed our check against measurements. Against 4 measured apparent activation energies, of silanes with silica's OH and of water with Al–CH₃, with zero-point terms added, r²SCAN+rVV10 was off by 0.27 eV on average (31% of their mean size), and too low in 2. On the same structures the error was 0.26 eV (30%) in HSE06-D3(BJ), 0.28 eV (33%) in rev-vdW-DF2, 0.48 eV (56%) in RPBE. Of 5 differences over 0.3 eV between those cases, r²SCAN+rVV10 had the right sign in 3, and was off by 0.45 eV (55%) on average. One reference was measured in supercritical CO₂, and one is our slope through two measured rates. No barrier of a metal precursor, or on a nitride, was checked. As a rough test of energies, one molecule's ligand exchanges in r²SCAN+rVV10 released this share of a whole cycle's measured heat, which includes the film's condensation: 72% for Al₂O₃. These checks, and any counts of repeated searches, are from calculations in our DFT code, another code. On our DFT code's structures for 81 cases, VASP's barriers and energies differed from that code's by a mean 0.016 eV in r²SCAN+rVV10 (1.4% of their mean size), by 0.009 eV or less in HSE06-D3(BJ) and RPBE (under 1%), and by 0.031 eV in rev-vdW-DF2 (3%). In the 38 quickest of 64 cases that were repeated whole, r²SCAN+rVV10's values differed by a median 0.013 eV (1%). But three of those searches ended with another path or site, and had values up to fourfold, or 1.5 eV, apart. RPBE has no dispersion term, so can put a state that dispersion binds, as it does a large adsorbed molecule, far too high. The methods' agreement is therefore also counted without it."}, {"for": ["α-cristobalite SiO₂(101) with 4.9 single silanols per nm²"], "about": "Plane-wave PAW DFT on slabs in VASP 6.6.1, with no zero-point terms. A learned potential proposed the structures, r²SCAN+rVV10 converged them, and any other method is a single point on those. This sort of step missed our check against measurements. Against 4 measured apparent activation energies, of silanes with silica's OH and of water with Al–CH₃, with zero-point terms added, r²SCAN+rVV10 was off by 0.27 eV on average (31% of their mean size), and too low in 2. On the same structures the error was 0.26 eV (30%) in HSE06-D3(BJ), 0.28 eV (33%) in rev-vdW-DF2, 0.48 eV (56%) in RPBE. Of 5 differences over 0.3 eV between those cases, r²SCAN+rVV10 had the right sign in 3, and was off by 0.45 eV (55%) on average. One reference was measured in supercritical CO₂, and one is our slope through two measured rates. No barrier of a metal precursor, or on a nitride, was checked. As a rough test of energies, one molecule's ligand exchanges in r²SCAN+rVV10 released this share of a whole cycle's measured heat, which includes the film's condensation: 72% for Al₂O₃. These checks, and any counts of repeated searches, are from calculations in our DFT code, another code. On our DFT code's structures for 81 cases, VASP's barriers and energies differed from that code's by a mean 0.016 eV in r²SCAN+rVV10 (1.4% of their mean size), by 0.009 eV or less in HSE06-D3(BJ) and RPBE (under 1%), and by 0.031 eV in rev-vdW-DF2 (3%). In the 38 quickest of 64 cases that were repeated whole, r²SCAN+rVV10's values differed by a median 0.013 eV (1%). But three of those searches ended with another path or site, and had values up to fourfold, or 1.5 eV, apart. RPBE has no dispersion term, so can put a state that dispersion binds, as it does a large adsorbed molecule, far too high. The methods' agreement is therefore also counted without it. A value “on a cluster” is a hybrid's on the slab, corrected to the named method on a cluster that is cut from it, and so isn't independent of that hybrid's."}], "members": [{"member": "Si(100)-(2×1), with one H on each dimer atom", "note": "Its own record lists a doubt.", "r²SCAN+rVV10": 1.36, "HSE06-D3(BJ)": 0.92, "rev-vdW-DF2": 1.13, "RPBE": 1.82, "ωB97M-V on a cluster": 1.26}, {"member": "hydroxylated α-Al₂O₃(0001), with 15.3 bridging OH per nm²", "note": "Its own record lists a doubt. Its path starts with a bond already parted, so its barrier may be only a later part's.", "r²SCAN+rVV10": -0.18, "HSE06-D3(BJ)": -0.48, "rev-vdW-DF2": -0.19, "RPBE": 1.11}, {"member": "α-cristobalite SiO₂(101) with 4.9 single silanols per nm²", "note": "Its own record lists a doubt. Its path starts with a bond already parted, so its barrier may be only a later part's.", "r²SCAN+rVV10": -0.62, "HSE06-D3(BJ)": -0.8, "rev-vdW-DF2": -0.63, "RPBE": 0.22, "ωB97M-V on a cluster": -0.69}], "agreement": {"margin": 0.03, "all methods but RPBE and ωB97M-V on a cluster": {"on_each_member's_sign": {"agree": 3, "disagree": 0}, "on_each_pair's_order": {"agree": 3, "disagree": 0}}, "all methods": {"on_each_member's_sign": {"agree": 1, "disagree": 2}, "on_each_pair's_order": {"agree": 3, "disagree": 0}}, "HSE06-D3(BJ) against r²SCAN+rVV10": {"on_each_member's_sign": {"agree": 3, "disagree": 0}, "on_each_pair's_order": {"agree": 3, "disagree": 0}, "mean_difference": -0.307, "mean_absolute_difference_as_percent_of_the_mean_size": 42.6, "mean_absolute_difference_in_changes_between_members_as_percent_of_their_mean_size": 13.1}, "rev-vdW-DF2 against r²SCAN+rVV10": {"on_each_member's_sign": {"agree": 3, "disagree": 0}, "on_each_pair's_order": {"agree": 3, "disagree": 0}, "mean_difference": -0.0833, "mean_absolute_difference_as_percent_of_the_mean_size": 11.6, "mean_absolute_difference_in_changes_between_members_as_percent_of_their_mean_size": 11.1}, "RPBE against r²SCAN+rVV10": {"on_each_member's_sign": {"agree": 1, "disagree": 2}, "on_each_pair's_order": {"agree": 3, "disagree": 0}, "mean_difference": 0.863, "mean_absolute_difference_as_percent_of_the_mean_size": 119.9, "mean_absolute_difference_in_changes_between_members_as_percent_of_their_mean_size": 41.9}, "ωB97M-V on a cluster against r²SCAN+rVV10": {"on_each_member's_sign": {"agree": 2, "disagree": 0}, "on_each_pair's_order": {"agree": 1, "disagree": 0}, "mean_difference": -0.085, "mean_absolute_difference_as_percent_of_the_mean_size": 8.6, "mean_absolute_difference_in_changes_between_members_as_percent_of_their_mean_size": 1.5}}}]}